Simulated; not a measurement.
{"step": "Mo((CH3)3CN)(N(CH3)2)* → Mo(N(CH3)2)* + (CH3)3CN*", "face": "Mo₅Si₃(110)", "about": "Part of a network of reactions for the thermal atomic layer deposition of Mo5Si3 on itself. The slab was cut from the crystal at rev-vdW-DF2's lattice (a = 9.661, c = 4.905 Å), and is 6.8 Å thick, with its lowest 39% of atoms held and Si outermost. In rev-vdW-DF2 it had the lowest surface energy of 18 endings of 3 low-index faces that aren't polar, each in its smallest cell, at chemical potentials midway between those of the film's equilibria with its two neighbouring solids. In rev-vdW-DF2's tests of this slab with Cl, CO and an adatom, a finer k-mesh than the energies' moved an energy of adsorption by up to 0.01 eV (0.7%), a wider cell (where the site was the same) by 0.010 eV (0.5%), and more held layers by 0.11 eV (5.8%), where the percentages are of those energies' mean size.", "method": "Plane-wave PAW DFT in our DFT code. rev-vdW-DF2 made the structures and vibrations, from starts that learned potentials proposed, and r²SCAN+rVV10, optB88-vdW and RPBE are single points on those structures. optB88-vdW is close kin to rev-vdW-DF2, so their agreement shows little, and RPBE has no dispersion, so it binds large fragments too weakly. A star marks what is adsorbed. Each fragment is alone in its cell on a clean face, where a film that grows is crowded and rough. Energies are electronic, with no zero-point energy unless they say so. The slab is Mo30Si24, with its lowest 21 atoms held, in a cell of 1.01 nm² by 25 Å, with a dipole correction. Its k-mesh is 2×2 shifted for structures and 3×3 for energies, which are extrapolated from a Gaussian smearing of 0.2 eV. Each energy had a search for lower electronic states. rev-vdW-DF2's also tested for a magnet, and the other methods have spin only where it found one. Wavenumbers are with the slab held still, so by the reduced mass the stretch of a bond to one of its atoms is too low, by up to about half where that atom is much the lighter. Reactants and products are each at their lowest found, and apart, from runs that aren't among those timed here. Atoms count as bonded within 1.22 times the sum of their covalent radii plus 0.1 Å, and hollows of different stacking aren't told apart.", "search": "The learned potential PET-MAD began 18 scans and 40 guesses with the bonds half made, and refined the lowest, which it also tried at 24 other places. Another learned potential climbed from 32 copies of the lowest tops. DFT tried 1 of the lowest paths, and a lower one may exist. Moves between sites and conformers are taken to be faster than the step. One calculator jumped between all these structures, which is the likely cause of any warning on its trajectory's energy.", "known_errors": ["Against 15 barriers of small molecules on Ru, Rh, Ir and NiAl, derived from measurements (three are those of functionals that match molecular beams, one of them RPBE), the mean absolute error was 0.41 eV (46% of the mean size) in rev-vdW-DF2, 0.50 (55%) in r²SCAN+rVV10, 0.35 (39%) in optB88-vdW and 0.16 (18%) in RPBE. On average rev-vdW-DF2 put the 7 from the gas 0.56 eV (77%) too low, the 5 splittings on the surface 0.29 eV (31%) too low and the 3 recombinations 0.28 eV (22%) too high. In rev-vdW-DF2, 29 differences between them of over 0.2 eV (0.87 on average) were 58% off, and 86% had the right sign. So rev-vdW-DF2 missed our pass mark (0.2 eV and 25%, with differences under 50% off and 85% right in sign). RPBE met it. Trends between faces are barely tested. No measured case had a halogen, a precursor or a large ligand, or was on Mo or a silicide.", "In all 26 whole reactions that were checked against tabulated enthalpies (of metal halides, carbonyls and RuO₄), all four methods put the way from the gaseous precursor to the film too far uphill, by a mean 1.6 to 1.9 eV a molecule (47% to 57% of the mean size). Their spread doesn't show this error, and how it's shared among the steps is unknown.", "A random 162 steps were searched again on PET-MAD alone, about three times as hard and from another seed. In rev-vdW-DF2 its top was over 0.1 eV lower (about 14% of a typical barrier) in 24, and that much higher in 11. Only 10 of the lower ones were converged saddles that lead to the products, and those were at most 0.5 eV lower.", "As a test of the program alone, VASP made r²SCAN+rVV10 single points on the same structures for 1099 steps of smaller fragments without spin. Its barriers differed from our DFT code's by a mean 0.004 eV (0.6% of their mean size), and by at most 0.03."], "outcome": "In DFT a rough band between a minimum of the reactants and one of the products showed no saddle above both, so the top is the highest minimum on it.", "top_above_the_reactants_eV": {"rev-vdW-DF2": 0.42, "r²SCAN+rVV10": 0.48, "optB88-vdW": 0.33, "RPBE": -0.16, "range": "0.64 eV, 184% of their mean size (0.15 eV without RPBE)"}, "reaction_energy_eV": {"rev-vdW-DF2": -0.04, "r²SCAN+rVV10": -0.02, "optB88-vdW": -0.06, "RPBE": -0.7, "range": "0.68 eV, 332% of their mean size (0.04 eV without RPBE)", "signs": "too near zero to tell"}, "rates": {"about": "By transition-state theory, at kT/h over the highest in free energy of the top and the two sides, with no tunnelling, diffusion or count of equivalent paths. Where two fragments meet, a constant is per site, and is to be multiplied by both coverages. The adsorbate's atoms vibrate harmonically on a rigid slab, with imaginary modes and those under 50 cm⁻¹ raised to that, which understates the entropy of what is loosely bound.", "°C": [200, 300, 400], "forward": {"rev-vdW-DF2_zero_point_change_to_the_top_eV": 0.0, "rev-vdW-DF2_prefactor_over_the_top_at_300_°C_per_s": "1.1e+15", "log10_rate_constant_per_s": {"rev-vdW-DF2": [10.4, 11.4, 12.0], "r²SCAN+rVV10": [9.7, 10.8, 11.5], "optB88-vdW": [11.3, 12.1, 12.7], "RPBE": [13.0, 13.1, 13.1], "range": [3.3, 2.3, 1.6], "range_without_RPBE": [1.6, 1.3, 1.2]}}, "backward": {"rev-vdW-DF2_zero_point_change_to_the_top_eV": -0.01, "rev-vdW-DF2_prefactor_over_the_top_at_300_°C_per_s": "1.3e+13", "log10_rate_constant_per_s": {"rev-vdW-DF2": [8.3, 9.2, 9.9], "r²SCAN+rVV10": [7.8, 8.8, 9.5], "optB88-vdW": [8.9, 9.7, 10.3], "RPBE": [3.8, 5.1, 6.0], "range": [5.1, 4.6, 4.3], "range_without_RPBE": [1.1, 0.9, 0.8]}}}, "in_rev-vdW-DF2": {"apart": {"Mo((CH3)3CN)(N(CH3)2)*": "Mo to 3 Mo and 3 Si; N to 2 Mo (×2)", "Mo(N(CH3)2)*": "Mo to 3 Mo and 3 Si", "(CH3)3CN*": "N to 2 Mo and 1 Si"}, "along_the_path": {"before": {"eV_against_the_top_on_the_structures_mesh": -0.19, "parting_Mo1–N15_Å": 2.26, "bonded": "Mo to 3 Mo and 3 Si; N to 2 Mo"}, "top": {"eV_against_the_top_on_the_structures_mesh": 0.0, "parting_Mo1–N15_Å": 3.36, "bonded": "Mo to 3 Mo and 3 Si; N to 2 Mo"}, "after": {"eV_against_the_top_on_the_structures_mesh": 0.0, "parting_Mo1–N15_Å": 3.36, "bonded": "Mo to 3 Mo and 3 Si; N to 2 Mo"}}, "at_the_top": {"bonds_to_the_slab_Å": {"Mo1–Si(s)": [2.4, 2.43, 2.51], "Mo1–Mo(s)": [2.86, 3.08, 3.19], "N15–Mo(s)": [1.99, 2.0]}, "own_bonds_Å": {"C2–C6": 1.54, "C6–C7": 1.53, "C6–C11": 1.54, "C6–N15": 1.49, "Mo1–N20": 1.95, "C16–N20": 1.46, "N20–C21": 1.45}, "bader_charge_e": -0.52, "bader_charges_e": {"Mo1": 0.6, "C2": 0.01, "C6": 0.34, "C7": 0.01, "C11": 0.02, "N15": -1.09, "C16": 0.33, "N20": -1.07, "C21": 0.33}, "work_function_eV": {"clean": 4.92, "with_it": 3.83}, "d_band_centre_of_the_bonded_atoms_when_clean_eV": -0.34, "largest_move_of_a_slab_atom_Å": 0.25, "wavenumbers_cm-1": "46 55 67 71 101 105 119 137 154 174 213 216 230 233 235 251 279 294 301 320 363 376 471 506 545 559 776 895 897 910 923 929 999 1007 1029 1046 1093 1136 1140 1178 1192 1228 1329 1332 1362 1380 1402 1405 1409 1413 1417 1424 1427 1432 1435 1442 1447 2870 2874 2913 2917 2918 2926 2946 2986 2992 2997 2998 3002 3007 3016 3033", "structure_Å": "Mo1 0.00 0.00 0.86; C2 2.05 -4.73 2.32; H3 2.14 -4.93 3.40; H4 3.06 -4.66 1.89; H5 1.52 -5.58 1.86; C6 1.27 -3.42 2.11; C7 2.06 -2.29 2.79; H8 1.55 -1.32 2.68; H9 2.14 -2.50 3.87; H10 3.07 -2.20 2.37; C11 -0.11 -3.53 2.77; H12 0.00 -3.60 3.87; H13 -0.64 -4.43 2.42; H14 -0.72 -2.65 2.54; N15 1.10 -3.17 0.66; C16 -0.17 1.04 3.63; H17 -0.84 1.90 3.83; H18 0.79 1.44 3.26; H19 0.01 0.52 4.58; N20 -0.77 0.15 2.65; C21 -2.04 -0.41 3.09; H22 -1.91 -0.98 4.03; H23 -2.46 -1.08 2.33; H24 -2.77 0.40 3.28; Mo(s) 0.81 0.48 -2.07; Si(s) -0.94 -1.26 -0.99; Mo(s) -1.74 1.35 -0.96; Mo(s) 1.83 -2.02 -0.80; Si(s) 2.35 0.42 0.10; Si(s) 0.64 2.14 0.01; Mo(s) 0.03 -3.98 -0.83"}}, "notes": ["In RPBE the top lies below the reactants or the products, so the barrier is only the rise to the higher of those."], "doubts": ["Some of these results are doubtful; see the notes after them."], "notes_on_the_results": {"doubts": ["Mo((CH3)3CN)(N(CH3)2)* has a ligand that touches its Mo only by another atom than the usual N, which is 3.25 Å away."]}, "run_times": ["a search for a fragment's poses with the learned potential PET-MAD (78 atoms): 721 s on 16 vCPUs (Intel Xeon).", "a search for a step's saddles with the learned potential PET-MAD (78 atoms): 1,856 s on 16 vCPUs (Intel Xeon).", "rev-vdW-DF2 search for a saddle and its ends in our DFT code, with the learned potential PET-MAD choosing the steps (78 atoms): 723 s on 16 vCPUs (AMD EPYC).", "rev-vdW-DF2 relaxation of a slab in our DFT code (54 atoms): 20 s on 16 vCPUs (AMD EPYC).", "rev-vdW-DF2 single point on a slab in our DFT code, with a search for lower electronic states, 3 runs (54 to 78 atoms): 17 to 453 s each on 16 vCPUs (AMD EPYC, Intel Xeon).", "r²SCAN+rVV10 single point on a slab in our DFT code, with a search for lower electronic states, 2 runs (54 to 78 atoms): 51 to 128 s each on 16 vCPUs (AMD EPYC, Intel Xeon).", "optB88-vdW single point on a slab in our DFT code, with a search for lower electronic states, 2 runs (54 to 78 atoms): 38 to 41 s each on 16 vCPUs (AMD EPYC, Intel Xeon).", "RPBE single point on a slab in our DFT code, with a search for lower electronic states, 2 runs (54 to 78 atoms): 37 to 41 s each on 16 vCPUs (Intel Xeon).", "searches for saddles and their ends with a learned potential, and not DFT (78 atoms): 9 s on one shared H100.", "rev-vdW-DF2 force constants of an adsorbate by finite differences in our DFT code, 4 runs (78 atoms): 404 to 1,328 s each on 16 vCPUs (AMD EPYC, Intel Xeon)."]}